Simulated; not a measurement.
{"formula": "NbTe2", "space_group": "P6_3/mmc", "property": "band gap", "method": {"name": "HSE06, without phonons or spin–orbit coupling", "program": "dft", "known_error": "In our tests HSE06 left no gap in two magnets that are measured to have one of about 1 eV or more."}, "notes": ["The calculation keeps the crystal's symmetry, so it could miss a gap that needs orbitals or charges to order, or atoms to pair.", "Spin–orbit coupling, which is left out, can open a gap in a partly filled 4d or 5d shell.", "An atomic sphere holds only a third to three quarters of a 4d or 5d ion's spin.", "The remaining notes are on the crystal's structure and ground state.", "r²SCAN+rVV10 can give a metal moments that are too large, or that the real one lacks, and can choose the wrong order."], "caution": "Some of these results are doubtful; see the notes after them.", "values": {"band_gap_eV": 0.0, "sizes_of_the_largest_moments_within_atomic_spheres_μB": {"Nb": 0.63}}, "measured": ["Measured on NbTe2 (phase not stated): band gap 0 eV (metallic, no gap).", "Measured on NbTe2 (C2/m): band gap 0 eV (a metal, no gap)."], "structure": {"cell": {"a": 3.701, "c": 27.557}, "sites": [["Nb", "2a", 0, 0, 0], ["Nb", "2b", 0, 0, 0.25], ["Te", "4f", "1/3", "2/3", 0.0657], ["Te", "4f", "1/3", "2/3", 0.6841]], "relaxed_in": "r²SCAN+rVV10", "starting_structure": "a guess, made by putting other elements into another crystal's structure, and relaxing or resizing it with learned potentials"}, "ground_state": {"method": "r²SCAN+rVV10", "program": "dft", "energy_above_hull_meV_per_atom": 16, "band_gap_eV": 0.0, "magnetic_order": "antiferromagnetic", "kind_of_order_is_decided_in_this_method": false}, "notes_on_the_results": {"notes": ["HSE06's run for the gap ends with other moments than the ground state's: the moment on one Nb goes from 0.07 to 0.51 μB.", "The remaining notes are on the crystal's structure and ground state.", "The crystal lies 16 meV per atom above another structure of this formula, a measured one (COD 2310357) in space group C2/m.", "The magnetic order is undecided, since the lowest states are too close to rank with confidence.", "A further run with spin–orbit coupling ended with markedly other moments than the ground state's, which may or may not be the coupling's doing."]}, "run_times": {"this_property": ["HSE06 single point with band energies (12 atoms, 64 k-points, bands at 8 k-points, spin-polarised): 3.8 min on 16 vCPUs (AMD EPYC).", "HSE06 single point with band energies (12 atoms, 64 k-points, bands at 8 k-points, spin-polarised): 2.0 min on 32 vCPUs (AMD EPYC).", "PBEsol+U single point, 7 runs (12 atoms, 16 k-points, spin-polarised): 7 to 46 s each on 4 vCPUs (AMD EPYC), summing to 2.3 min.", "PBEsol+U search for the lowest filling of the orbitals (12 atoms, 16 k-points, spin-polarised, light settings): 2.9 min on 4 vCPUs (AMD EPYC).", "Together these used 2.4 vCPU-hours."]}}